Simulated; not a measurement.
{"formula": "TiPtSn", "space_group": "F-43m", "property": "relaxed structure and formation energy", "method": {"name": "r²SCAN", "program": "dft", "known_error": "On alloys and other crystals with few anions or none in our tests, it missed measured formation enthalpies by 0.05 eV per atom and volumes by 1.5% on average."}, "notes": ["A learned potential took the relaxation's first steps, and DFT finished it. No distortion of lower symmetry was looked for, except any that an order of spins or orbitals brings, so the crystal may be unstable against one.", "The values with spin–orbit coupling rest on a further run, with no atom moved. All the others leave it out.", "The hull is built from a list of measured and predicted phases of these elements, in the same method. Most of those were relaxed by a learned potential and then loosely by DFT, which in a few left the potential's cell as it was.", "In our tests the cohesive energies of 22 transition metals missed by 0.4 eV per atom on average, and a compound carries its elements' errors in proportion.", "The formation energy is relative to ω-Ti (lower in r²SCAN than its usual form), fcc Pt and grey Sn.", "Our list of phases has no other structure of this formula, so none was compared.", "In an intermetallic compound, boride, carbide or silicide of a transition metal, the gap in r²SCAN can be too wide as well as too narrow.", "With spin–orbit coupling a gap in r²SCAN is usually too narrow, so it needn't be nearer the real one than the gap without."], "values": {"formation_energy_eV_per_atom": -0.935, "energy_above_hull_meV_per_atom": 0, "cohesive_energy_eV_per_atom": 5.48, "band_gap_eV": 0.98, "gap_is_direct": false, "least_direct_gap_eV": 1.67, "density_g_per_cm3": 10.14, "volume_Å3_per_atom": 19.75, "magnetic_order": "none", "formation_energy_with_spin_orbit_eV_per_atom": -0.931, "band_gap_with_spin_orbit_eV": 0.87, "least_direct_gap_with_spin_orbit_eV": 1.53, "dimensions_of_bonding": 3, "is_polar": false, "nearest_neighbours_Å": {"Pt–Sn": 2.68, "Ti–Pt": 2.68}, "neighbours": {"Ti": "4 Pt at 2.68 Å and 6 Sn at 3.09 Å", "Pt": "4 Ti at 2.68 Å and 4 Sn at 2.68 Å", "Sn": "4 Pt at 2.68 Å and 6 Ti at 3.09 Å"}, "lowest_mixture_of_other_formulas": [{"formula": "TiPt", "space_group": "P2_1/m", "share_of_atoms": 0.476, "formation_energy_eV_per_atom": -1.005, "structure_is_by_analogy": true}, {"formula": "PtSn2", "space_group": "Fm-3m", "share_of_atoms": 0.286, "formation_energy_eV_per_atom": -0.438, "structure_is_from": "the Materials Project"}, {"formula": "Ti2Sn3", "space_group": "Cmce", "share_of_atoms": 0.238, "formation_energy_eV_per_atom": -0.303, "structure_is_from": "the Materials Project"}], "energy_above_that_mixture_meV_per_atom": -259}, "measured": ["Measured at an unlisted temperature: a = 6.160 Å (Palstra et al., Journal of Magnetism and Magnetic Materials 67, 331, 1987; COD 1522660). The relaxed volume is 1.4% larger.", "Measured: volume 19.48 Å³/atom (diffraction)."], "structure": {"cell": {"a": 6.188}, "sites": [["Ti", "4a", 0, 0, 0], ["Pt", "4c", 0.25, 0.25, 0.25], ["Sn", "4b", 0.5, 0.5, 0.5]], "relaxed_in": "r²SCAN", "before_relaxation": {"source": "a measured one from the Crystallography Open Database", "space_group": "F-43m", "cell": {"a": 6.16}, "sites": [["Ti", "4a", 0, 0, 0], ["Pt", "4c", 0.25, 0.25, 0.25], ["Sn", "4b", 0.5, 0.5, 0.5]]}}, "notes_on_the_results": {"notes": ["The relaxed crystal is itself among the listed phases, one from the Materials Project, and the Materials Project or the COD lists a sample in its space group.", "No moments survive from a start with parallel spins.", "The band gap is indirect, from Γ to X. The least direct gap lies at a point near k = (0.29, 0.29, 0). Here k is in the reciprocal axes of the conventional cell."]}, "run_times": {"relaxation_and_ground_state": ["r²SCAN single point, 3 runs (3 atoms): from 3 s (9×9×9 k-mesh) to 7 s (6×6×6 k-mesh, spin-polarised) on 4 vCPUs (AMD EPYC), summing to 15 s.", "r²SCAN relaxation (3 atoms, 7×7×7 k-mesh, 4 steps): 5 s on 4 vCPUs (AMD EPYC).", "r²SCAN single point with band energies, 2 runs (3 atoms, 6×6×6 k-mesh): 2 s (bands at 15 k-points) and 5 s (bands at 46 k-points) on 4 vCPUs.", "r²SCAN+SOC single point with band energies, 2 runs (3 atoms, 5×5×5 k-mesh): 9 s (bands at 10 k-points) and 14 s (with a search for the band edges) on 4 vCPUs (Intel Xeon).", "Together these used 3.3 vCPU-minutes."]}}